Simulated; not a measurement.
{"formula": "BaB2Se6", "space_group": "Cmce", "property": "point defect", "of": {"defect": "Sb on Se's site", "site": ["Se", "16g", 0.208, 0.1853, 0.5921]}, "method": {"name": "HSE06 supercell at one k-point, with the atoms held where r²SCAN left them after a search in PBEsol, and corrected for its size", "program": "VASP 6.6.1, with our DFT code for the band gap and the permittivities, and pydefect 0.10.1 for the correction"}, "notes": ["Only the nearest neighbours are listed, so longer bonds may be left out.", "The remaining notes are on the crystal's structure and ground state.", "The gap in r²SCAN is typically 20 to 30% too narrow, by our tests."], "caution": "Some of these results are doubtful; see the notes after them.", "structure": {"cell": {"a": 11.398, "b": 7.715, "c": 10.515}, "sites": [["Ba", "4a", 0, 0, 0], ["B", "8d", 0.3867, 0, 0], ["Se", "8f", 0, 0.0993, 0.3634], ["Se", "16g", 0.208, 0.1853, 0.5921]], "relaxed_in": "r²SCAN", "starting_structure": "a measured one from the Crystallography Open Database"}, "values": {"host_band_gap_eV": 2.71, "stable_charges": [1, 0, -1], "transition_levels": [{"charges": "+1/0", "above_valence_band_eV": 0.95, "below_conduction_band_eV": 1.76}, {"charges": "0/-1", "above_valence_band_eV": 1.35, "below_conduction_band_eV": 1.36}]}, "ground_state": {"method": "r²SCAN", "program": "our DFT code", "energy_above_hull_meV_per_atom": 4, "magnetic_order": "none"}, "notes_on_the_results": {"notes": ["Charges from +1 to −1 were calculated, in a supercell of 54 atoms whose images lie 10.5 Å apart. There, at one mean-value k-point, away from Γ, VASP relaxed ten defect structures with PBEsol, and then, with r²SCAN, the best at each charge that the defect held. A relaxation stops, often at its first step in the second functional, once it is predicted to gain under 4 meV more in the first or 8 meV in the second, and that gain is counted. One that runs out of steps may have up to 50 meV left. The size correction (after Kumagai and Oba) uses a static permittivity taken as 10.9 to 18.0 by axis. In our DFT code's perturbation theory with r²SCAN a polar vibration is too near zero in frequency to fix the permittivity, and that vibration is taken as real and very soft. Of two sites it is on the one that is lowest at a charge of −1, by 0.36 eV in PBEsol. Its other charges were started only there, and on another site its levels may differ.", "VASP then ran HSE06 on three of the defect's structures and on the perfect cell, with the atoms held. Those are the states that were stable in r²SCAN or might become so, and the hybrid hasn't tested any other charge. The valence-band top is the perfect cell's highest level, moved by r²SCAN's step from its k-point to the true top, and the gap of 2.7 eV is HSE06's by our DFT code.", "As the Fermi level rises through the gap, the defect's charge goes from +1 to 0, then −1. (+1/0) lies 0.95 eV above the valence-band top and 1.76 eV below the conduction-band bottom. (0/−1) lies 1.35 eV above the valence-band top and 1.36 eV below the conduction-band bottom.", "Counting from the valence-band top, the study from r²SCAN's energies, in the same gap, has (+1/0) at 0.86 eV; (0/−1) at 1.31 eV.", "At a charge of −1, it has 1 B at 2.24 Å and 1 Se at 2.63 Å, where Se had 1 B at 2.04 Å and 1 Se at 2.38 Å, and lies 0.3 Å off the site. At a charge of 0, with one unpaired electron and 61% of the atoms' spin on one Sb, it has 1 B at 2.24 Å and 1 Se at 2.56 Å, where Se had 1 B at 2.04 Å and 1 Se at 2.38 Å. At a charge of +1, it has 1 B at 2.23 Å and 1 Se at 2.56 Å, where Se had 1 B at 2.04 Å and 1 Se at 2.38 Å, and lies 0.5 Å off the site.", "HSE06 often makes so wide a gap too narrow, by a few tenths of an eV or, in the widest, by over 2 eV, so levels may lie further from one edge or both than is given, and one just inside the true gap may be missed."], "on_the_method": {"known_error": "Only two deep acceptors' levels were checked, which were 0.06 and 0.13 eV deeper than measured."}}, "run_times": {"this_property": ["Our DFT code, r²SCAN single point, 2 runs (18 atoms): 11 s (24 k-points) and 25 s (96 k-points) on 4 vCPUs (AMD EPYC).", "Our DFT code, HSE06 single point with band energies (18 atoms, 24 k-points, bands at 3 k-points): 4.5 min on 16 vCPUs (AMD EPYC).", "Our DFT code, r²SCAN single point with band energies (18 atoms, 63 k-points, bands at 4 k-points): 19 s on 4 vCPUs (AMD EPYC).", "Our DFT code, r²SCAN DFPT Γ-point phonons, permittivity and Born charges with their ground state (18 atoms, 32 k-points, further k-points of its own for the field's response): 1.8 min on 16 vCPUs (AMD EPYC).", "Our DFT code, r²SCAN DFPT Γ-point phonons with their ground state (18 atoms, 144 k-points): 2.5 min on 16 vCPUs (AMD EPYC).", "pydefect, finite-size charge corrections, 11 runs: 2 s each on 4 vCPUs, summing to 22 s.", "Its runs, timed or not, include those on the perfect crystal, and the semilocal search for the defect's structures."]}}